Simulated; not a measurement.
{"formula": "CaNi2Si", "space_group": "P6_3/mmc", "property": "relaxed structure and formation energy", "method": {"name": "r²SCAN", "program": "dft", "known_error": "On alloys and other crystals with few anions or none in our tests, it missed measured formation enthalpies by 0.05 eV per atom and volumes by 1.5% on average."}, "notes": ["A learned potential took the relaxation's first steps, and DFT finished it. No distortion of lower symmetry was looked for, except any that an order of spins or orbitals brings, so the crystal may be unstable against one.", "The hull is built from a list of measured and predicted phases of these elements, in the same method. Most of those were relaxed by a learned potential and then loosely by DFT, which in a few left the potential's cell as it was.", "In our tests the cohesive energies of 22 transition metals missed by 0.4 eV per atom on average, and a compound carries its elements' errors in proportion.", "The states at the Fermi level are averaged over about 0.1 eV.", "The formation energy is relative to fcc Ca, ferromagnetic fcc Ni and diamond Si.", "Our list of phases has no other structure of this formula, so none was compared."], "values": {"formation_energy_eV_per_atom": -0.547, "energy_above_hull_meV_per_atom": 0, "cohesive_energy_eV_per_atom": 4.56, "band_gap_eV": 0.0, "states_at_fermi_level_per_eV_per_atom": 0.54, "unenhanced_sommerfeld_coefficient_mJ_per_K2_per_mol_of_atoms": 1.27, "density_g_per_cm3": 4.61, "volume_Å3_per_atom": 16.72, "magnetic_order": "none", "dimensions_of_bonding": 3, "is_polar": false, "nearest_neighbours_Å": {"Ni–Si": 2.32, "Ca–Ni": 2.84}, "neighbours": {"Ca": "8 Ni (2 at 2.84 and 6 at 3.09 Å) and 6 Si at 3.36 Å", "Ni": "3 Si at 2.32 Å, 3 Ni at 2.41 Å and 4 Ca (1 at 2.84 and 3 at 3.09 Å)", "Si": "6 Ni at 2.32 Å and 6 Ca at 3.36 Å [distorted icosahedron]"}, "shortest_distances_of_other_pairs_Å": {"Ca–Ca": 3.96, "Si–Si": 3.96}, "lowest_mixture_of_other_formulas": [{"formula": "Ca2Ni7Si3", "space_group": "Cm", "share_of_atoms": 0.429, "formation_energy_eV_per_atom": -0.518, "structure_is_from": "our own calculations"}, {"formula": "Ca3Ni4Si2", "space_group": "C2/m", "share_of_atoms": 0.321, "formation_energy_eV_per_atom": -0.485, "structure_is_from": "Alexandria"}, {"formula": "Ca2Ni3Si2", "space_group": "Pmma", "share_of_atoms": 0.25, "formation_energy_eV_per_atom": -0.559, "structure_is_by_analogy": true}], "energy_above_that_mixture_meV_per_atom": -29}, "measured": ["Measured at an unlisted temperature: a = 4.004 Å and c = 9.886 Å (Glaser, Zeitschrift für anorganische und allgemeine Chemie 628, 1946, 2002; COD 1534602). The relaxed volume is 2.6% smaller. In the measured cell, the relaxed fractional coordinates put every atom within 0.01 Å of its measured place.", "Measured: volume 17.16 Å³/atom (diffraction)."], "structure": {"cell": {"a": 3.958, "c": 9.858}, "sites": [["Ca", "2c", "1/3", "2/3", 0.25], ["Ni", "4f", "1/3", "2/3", 0.5385], ["Si", "2a", 0, 0, 0]], "relaxed_in": "r²SCAN", "before_relaxation": {"source": "a measured one from the Crystallography Open Database", "space_group": "P6_3/mmc", "cell": {"a": 4.004, "c": 9.886}, "sites": [["Ca", "2c", "1/3", "2/3", 0.25], ["Ni", "4f", "1/3", "2/3", 0.5395], ["Si", "2a", 0, 0, 0]]}}, "notes_on_the_results": {"notes": ["The relaxed crystal is itself among the listed phases, one from the Materials Project, and the Materials Project or the COD lists a sample in its space group.", "No lower state came from starting with parallel spins."]}, "run_times": {"relaxation_and_ground_state": ["r²SCAN single point, 5 runs (8 atoms): from 4 s (324 k-points, light settings) to 23 s (108 k-points, spin-polarised) on 4 vCPUs, summing to 65 s.", "r²SCAN relaxation (8 atoms, 400 k-points, 6 steps): 72 s on 4 vCPUs (AMD EPYC).", "r²SCAN relaxation (8 atoms, 735 k-points, 5 steps): 10 s on 16 vCPUs (AMD EPYC).", "r²SCAN single point with band energies (8 atoms, 400 k-points, bands at 156 k-points): 29 s on 4 vCPUs (AMD EPYC).", "Together these used 14 vCPU-minutes."]}}